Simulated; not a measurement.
{"formula": "YNiTe2", "space_group": "P2/m", "property": "electric field gradients and quadrupole couplings", "method": {"name": "r²SCAN+rVV10", "program": "our DFT code", "known_error": "In our tests on 74 crystals, none a known magnet or with a U, 83 quadrupole couplings lay typically 10% from the measured ones, but small ones can be far off, and in four salts with nearly degenerate d orbitals Fe's Mössbauer splittings were mostly 1.6 to 3 times too large."}, "notes": ["The gradients are for atoms at rest. Vzz is the tensor's principal value of largest size. A coupling is the size of eQVzz/h, for the isotope's tabulated quadrupole moment Q (Stone, IAEA, INDC(NDS)-0833, 2021). A site's number counts its element's sites in the structure's order.", "Spin–orbit coupling is left out, which can move the gradients at and beside Te. In our tests it moved some heavy elements' by next to nothing, and Bi's in Bi₂Se₃ by over half.", "The gradient at Ni is less sure than the known error says. In our repeats of gradients over 0.3 × 10²¹ V/m² that passed our other checks, our DFT code's and VASP's sizes differed by over a quarter at 17 of 48 sites of Ni and 12 of 44 of Ir, against 4% of all others.", "The gradients are those of the magnetic state, whose order, uneven filling of the orbitals or slight distortion can give a site a gradient or an asymmetry that the structure's symmetry forbids. Where it makes a site's atoms differ, the largest is given. An NQR line leaves out the hyperfine field of that order, which would split it."], "caution": "Some of these results are doubtful; see the notes after them.", "structure": {"cell": {"a": 6.559, "b": 4.284, "c": 7.355, "beta": 89.8}, "sites": [["Y", "1a", 0, 0, 0], ["Y", "1f", 0, 0.5, 0.5], ["Ni", "2m", 0.3246, 0, 0.6686], ["Te", "2m", 0.2818, 0, 0.3299], ["Te", "2n", 0.2762, 0.5, 0.8374]], "relaxed_in": "r²SCAN+rVV10", "starting_structure": "a calculated one from the Alexandria database"}, "values": {"sites": {"Y1": {"Vzz_1e21_V_per_m2": -2.44, "asymmetry": 0.93}, "Y2": {"Vzz_1e21_V_per_m2": -1.92, "asymmetry": 0.66}, "Ni": {"Vzz_1e21_V_per_m2": 5.17, "asymmetry": 0.25, "Vzz_axis": "along a (towards a neighbouring Te)", "isotope": "61Ni", "quadrupole_coupling_size_MHz": 20.2, "highest_NQR_line_MHz": 10.2}, "Te1": {"Vzz_1e21_V_per_m2": -13.9, "asymmetry": 0.9}, "Te2": {"Vzz_1e21_V_per_m2": 9.92, "asymmetry": 0.68}}}, "ground_state": {"method": "r²SCAN+rVV10", "program": "our DFT code", "energy_above_hull_meV_per_atom": 133, "magnetic_order": "antiferromagnetic", "kind_of_order_is_decided_in_this_method": false}, "notes_on_the_results": {"notes": ["By Löwdin's projections, Ni's d orbitals hold 8.95 electrons, and dxy + dx²−y² − (dxz + dyz)/2 − dz² is +0.10, with z along the axis of Vzz. These counts move charge from anions to cations, so they compare only between sites with like neighbours, and to about 0.03 electron. A positive imbalance makes Vzz more positive, but uneven p orbitals, which aren't counted, often outweigh it.", "At Y1, Y2, Te1 and Te2, a coarser mesh of k-points may change the gradient by up to a quarter, or by 0.04 × 10²¹ V/m² where it is small.", "Where the asymmetry is near 1, Vzz's sign and axis say little.", "The remaining notes are on the crystal's structure and ground state.", "The magnetic order is undecided, since the lowest states are too close to rank with confidence. DFT often gives a metal weak moments that the real one lacks, so this one's may not be real."]}, "run_times": {"this_property": ["Our DFT code, r²SCAN+rVV10 single point with electric field gradients, 2 runs (16 atoms, spin-polarised): 41 s (243 k-points) and 76 s (504 k-points) on 16 vCPUs (AMD EPYC).", "Our DFT code, r²SCAN+rVV10 single point (16 atoms, 243 k-points, spin-polarised): 2.2 min on 16 vCPUs (Intel Xeon).", "Together these used 66 vCPU-minutes."]}}